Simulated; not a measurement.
{"formula": "Ge2Sb2Te5", "space_group": "P-3m1", "property": "shifts of the vibrations at Γ with pressure", "method": {"name": "harmonic modes at Γ, from force constants by displacements in r²SCAN+rVV10, in cells with 1% less and more volume, with the shape and atoms relaxed", "program": "The DFT code, with our own scripts for the modes and their slopes", "known_error": "In our tests on 14 insulators without moments, half of 62 measured slopes, all under 10 cm⁻¹ per GPa, were met within 0.4, and nine in ten within 1.1."}, "notes": ["A Grüneisen parameter is −d ln ν/d ln V, and a slope is that times the frequency over the bulk modulus, both at zero pressure and 0 K.", "A line whose frequency is imaginary or zero is given no shift.", "Under 50 cm⁻¹ neither a Grüneisen parameter nor a slope counts as a value, since a small error in the forces can change them much.", "In our tests, two codes' Grüneisen parameters differed by up to 0.15 for lines above 170 cm⁻¹, and mostly by up to 0.4 for those from 90 to 150, and none under 90 was compared. For a line near 90 cm⁻¹ that pressure softens fast, they were −5.9 and −4.4.", "Polar modes are taken at their transverse frequencies.", "A negative frequency is an imaginary one.", "The values leave out spin–orbit coupling.", "The remaining notes are on the crystal's structure and ground state.", "A crystal with this formula and space group has been made, but this one began from another, predicted structure, and needn't have the same arrangement of atoms.", "Without spin–orbit coupling, a narrow gap in r²SCAN+rVV10 of a compound of Sb, Te, Hg or Tl can be too wide as well as too narrow.", "With spin–orbit coupling a gap in r²SCAN+rVV10 is usually too narrow, so it needn't be nearer the real one than the gap without."], "caution": "Some of these results are doubtful; see the notes after them.", "values": {"highest_mode_slope_cm-1_per_GPa": null, "highest_mode_gruneisen_parameter": null, "least_gruneisen_parameter_of_modes_from_50_cm-1": null, "modes": [{"frequency_cm-1": -55, "symmetry": "Eu", "allowed_in": "infrared", "gruneisen_parameter": null, "slope_cm-1_per_GPa": null, "kinetic_energy_and_motion": "Ge 51%, Te 34%"}, {"frequency_cm-1": 29, "symmetry": "Eg", "allowed_in": "Raman", "gruneisen_parameter": null, "slope_cm-1_per_GPa": null, "kinetic_energy_and_motion": "Sb 52%, Te 42%"}, {"frequency_cm-1": 45, "symmetry": "A1g", "allowed_in": "Raman", "gruneisen_parameter": null, "slope_cm-1_per_GPa": null, "kinetic_energy_and_motion": "Te 61%, Sb 35%"}, {"frequency_cm-1": 52, "symmetry": "Eu", "allowed_in": "infrared", "gruneisen_parameter": null, "slope_cm-1_per_GPa": null, "kinetic_energy_and_motion": "Te 47%, Sb 31%, Ge 22%"}, {"frequency_cm-1": 70, "symmetry": "A2u", "allowed_in": "infrared", "gruneisen_parameter": null, "slope_cm-1_per_GPa": null, "kinetic_energy_and_motion": "Te 73%, Sb 17%"}, {"frequency_cm-1": 79, "symmetry": "Eg", "allowed_in": "Raman", "gruneisen_parameter": null, "slope_cm-1_per_GPa": null, "kinetic_energy_and_motion": "Ge 49%, Te 45%"}, {"frequency_cm-1": 96, "symmetry": "Eg", "allowed_in": "Raman", "gruneisen_parameter": null, "slope_cm-1_per_GPa": null, "kinetic_energy_and_motion": "Te 58%, Sb 29%; stretches Sb–Te"}, {"frequency_cm-1": 102, "symmetry": "A1g", "allowed_in": "Raman", "gruneisen_parameter": null, "slope_cm-1_per_GPa": null, "kinetic_energy_and_motion": "Te 84%"}, {"frequency_cm-1": 107, "symmetry": "Eu", "allowed_in": "infrared", "gruneisen_parameter": null, "slope_cm-1_per_GPa": null, "kinetic_energy_and_motion": "Te 93%"}, {"frequency_cm-1": 110, "symmetry": "Eu", "allowed_in": "infrared", "gruneisen_parameter": null, "slope_cm-1_per_GPa": null, "kinetic_energy_and_motion": "Te 64%, Sb 25%; stretches Sb–Te"}, {"frequency_cm-1": 111, "symmetry": "A2u", "allowed_in": "infrared", "gruneisen_parameter": null, "slope_cm-1_per_GPa": null, "kinetic_energy_and_motion": "Te 59%, Ge 38%"}, {"frequency_cm-1": 118, "symmetry": "Eg", "allowed_in": "Raman", "gruneisen_parameter": null, "slope_cm-1_per_GPa": null, "kinetic_energy_and_motion": "Te 55%, Ge 32%"}, {"frequency_cm-1": 124, "symmetry": "A2u", "allowed_in": "infrared", "gruneisen_parameter": null, "slope_cm-1_per_GPa": null, "kinetic_energy_and_motion": "Te 71%, Ge 27%"}, {"frequency_cm-1": 162, "symmetry": "A1g", "allowed_in": "Raman", "gruneisen_parameter": null, "slope_cm-1_per_GPa": null, "kinetic_energy_and_motion": "Ge 81%, Te 18%"}, {"frequency_cm-1": 171, "symmetry": "A2u", "allowed_in": "infrared", "gruneisen_parameter": null, "slope_cm-1_per_GPa": null, "kinetic_energy_and_motion": "Sb 53%, Te 36%; stretches Sb–Te"}, {"frequency_cm-1": 173, "symmetry": "A1g", "allowed_in": "Raman", "gruneisen_parameter": null, "slope_cm-1_per_GPa": null, "kinetic_energy_and_motion": "Sb 62%, Te 36%; stretches Sb–Te"}], "bulk_modulus_GPa": 35, "percent_change_of_axes_for_1_percent_of_volume": {"a": 0.21, "c": 0.58}}, "measured": ["Measured: bulk modulus 44 GPa (trigonal, 298 K, Birch-Murnaghan fit, K' fixed at 4, high-pressure X-ray diffraction).", "Measured: bulk modulus 44 GPa (trigonal, Birch-Murnaghan fit)."], "structure": {"cell": {"a": 4.246, "c": 17.214}, "sites": [["Ge", "2d", "1/3", "2/3", 0.0993], ["Sb", "2c", 0, 0, 0.3134], ["Te", "1a", 0, 0, 0], ["Te", "2d", "1/3", "2/3", 0.4126], ["Te", "2d", "1/3", "2/3", 0.8038]], "relaxed_in": "r²SCAN+rVV10", "starting_structure": "a calculated one from the Materials Project"}, "ground_state": {"method": "r²SCAN+rVV10", "program": "dft", "energy_above_hull_meV_per_atom": 17, "magnetic_order": "none"}, "notes_on_the_results": {"notes": ["An imaginary frequency means that in r²SCAN+rVV10 the crystal would distort along that vibration. Moving the atoms along the vibration at 55i cm⁻¹ would lower the space group to Cm or C2, or further, depending on how its components are combined.", "No shift counts as a value, since the structure is unstable as calculated.", "Its harmonic spectrum, by frozen waves, has a mode of 55i cm⁻¹ at Γ, so the crystal may distort at 0 K, and all of this is for the undistorted structure."]}, "run_times": {"this_property": ["r²SCAN+rVV10 relaxation in a fixed cell, 7 runs (9 atoms, 225 k-points): from 7 s (1 step) to 14 s (5 steps) on 16 vCPUs (AMD EPYC), summing to 65 s.", "r²SCAN+rVV10 finite-difference Γ-point phonons with their ground state, 3 runs (9 atoms, 225 k-points): 59 to 63 s each on 16 vCPUs (AMD EPYC), summing to 3.1 min.", "Together these used 67 vCPU-minutes."]}}